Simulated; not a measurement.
{"formula": "Y4Zn3Sn", "space_group": "R-3m", "property": "plasma frequency and Fermi velocity", "method": {"name": "r²SCAN", "program": "The DFT code and BoltzTraP2 26.3.1", "known_error": "In our tests on 28 metals, its plasma frequencies missed the measured ones by 13% in the median and were mostly too high, most of all in the magnets Fe and FeSn, at 1.7 and 2.6 times the measured."}, "notes": ["BoltzTraP2 interpolated the bands from 132 irreducible k-points. The sums over the Fermi surface are at 300 K, without spin–orbit coupling. The plasma frequency is Drude's, unscreened. All electrons are taken to have one mean free path λ, which isn't calculated. Correlations that make electrons heavier are left out."], "structure": {"cell": {"a": 5.095, "c": 25.252}, "sites": [["Y", "6c", 0, 0, 0.121], ["Y", "6c", 0, 0, 0.3716], ["Zn", "3a", 0, 0, 0], ["Zn", "6c", 0, 0, 0.2549], ["Sn", "3b", 0, 0, 0.5]], "relaxed_in": "r²SCAN", "starting_structure": "a calculated one from the Alexandria database"}, "values": {"plasma_frequency_eV": 2.63, "rms_fermi_velocity_1e5_m_per_s": 3.14, "resistivity_times_mean_free_path_1e-16_ohm_m2": 24.9, "lowest_plasma_frequency_eV": 2.27, "highest_plasma_frequency_eV": 2.79, "resistivity_times_mean_free_path_along_best_axis_1e-16_ohm_m2": 22.5, "resistivity_times_mean_free_path_along_worst_axis_1e-16_ohm_m2": 31.7}, "ground_state": {"method": "r²SCAN", "program": "dft", "energy_above_hull_meV_per_atom": 71, "magnetic_order": "none"}, "notes_on_the_results": {"notes": ["The plasma frequency is 2.79 eV in the ab plane and 2.27 along c, with a root mean square of 2.63. On their own k-mesh, these sums have 0.63 states per eV and atom at the Fermi level.", "The resistivity times λ is 22.5 × 10⁻¹⁶ Ω m² in the ab plane and 31.7 along c, with a harmonic mean of 24.9."]}, "run_times": {"this_property": ["r²SCAN single point with band energies (8 atoms, 256 k-points, bands at 58 k-points): 8 s on 4 vCPUs (AMD EPYC).", "r²SCAN single point with band energies, 2 runs (8 atoms, 256 k-points): 8 s (bands at 132 k-points) and 11 s (bands at 320 k-points) on 16 vCPUs (AMD EPYC).", "BoltzTraP2, band interpolation and Boltzmann transport, 2 runs (8 atoms, 5 bands): 5 s (58 irreducible k-points) and 5 s (132 irreducible k-points) on 4 vCPUs (AMD EPYC).", "Together these used 6.3 vCPU-minutes."]}}